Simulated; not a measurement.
{"formula": "Ba3Cr2S6", "space_group": "R-3c", "property": "surface energy and band edges", "of": {"face": "(0 1 -1 2)", "terminations": ["half a plane of S, with S at 0.58 Å and BaCr at 1.22 Å beneath it as cut", "half a plane of S, with Ba at 0.87 Å beneath it as cut"]}, "method": {"name": "r²SCAN on a slab, with HSE06 for the band edges that are marked so", "program": "dft"}, "notes": ["The cut leaves half of one plane on each side, and a face that ends in a whole plane can have very different values.", "The cut breaks 12.4 Ba–S (3.18 to 3.30 Å) and 6.2 Cr–S (2.44 to 2.49 Å) bonds per nm², for the two new faces together.", "The slab's two sides differ, so its energy and stress are their means, and any pair of numbers is in the order of the terminations.", "The slab is bare and stoichiometric. A learned potential (PET-OMat) chose its cut and starting positions, from which r²SCAN relaxed it, with its middle held.", "The remaining notes are on the crystal's structure and ground state.", "The measured crystal that matches it was made under high pressure, and may be only metastable at normal pressure.", "r²SCAN can choose the wrong magnetic order, or give one to a crystal that really has none."], "caution": "Some of these results are doubtful; see the notes after them.", "values": {"mean_surface_energy_J_per_m2": null, "ionisation_energy_eV": null, "electron_affinity_eV": null}, "structure": {"cell": {"a": 11.91, "c": 12.81}, "sites": [["Ba", "18e", 0.3854, 0, 0.25], ["Cr", "6a", 0, 0, 0.25], ["Cr", "6b", 0, 0, 0], ["S", "36f", 0.0321, 0.1708, 0.3784]], "relaxed_in": "r²SCAN", "starting_structure": "a measured one from the Crystallography Open Database", "slab": {"atoms": 66, "thickness_A": 16.3, "surface_cell": {"a": 8.09, "b": 11.91, "gamma": 90.0}}}, "ground_state": {"method": "r²SCAN", "program": "dft", "energy_above_hull_meV_per_atom": 26, "magnetic_order": "ferrimagnetic"}, "notes_on_the_results": {"notes": ["The slab, or the cell that it's set against, may not have kept the crystal's state of spins and orbitals, since the slab has under a quarter of that cell's gap. So its figures are unreliable, and none is given as a value.", "The remaining notes are on the crystal's structure and ground state.", "Without a U, the gap in r²SCAN of a compound with moments on an open d shell can be several times too narrow."], "on_the_method": {"known_error": "None applies, since it gives no value."}}, "run_times": {"this_property": ["The learned potential PET-OMat, first guess at the structure, which DFT may not use (22 atoms): 10 s on 4 vCPUs (AMD EPYC).", "The learned potential PET-OMat, screening and relaxations of candidate slabs, 4 runs: from 78 s (at most 96 atoms, 1 face) to 4.7 min (at most 96 atoms, 12 faces) on 16 vCPUs (AMD EPYC), summing to 11 min.", "r²SCAN relaxation in a fixed cell, 9 runs (spin-polarised, cell with vacuum): from 33 s (44 atoms, 4 k-points, 4 steps) to 15 min (88 atoms, 15 k-points, 11 steps) on 16 vCPUs, summing to 41 min.", "r²SCAN relaxation in a fixed cell (132 atoms, 15 k-points, spin-polarised, cell with vacuum, 9 steps): 22 min on 32 vCPUs (Intel Xeon).", "r²SCAN single point, 23 runs (spin-polarised): from 31 s (44 atoms, 4 k-points, cell with vacuum) to 16 min (132 atoms, 28 k-points, cell with vacuum) on 16 vCPUs, summing to 1.7 h.", "r²SCAN single point, 3 runs (22 atoms, spin-polarised): from 20 s (3×3×3 k-mesh) to 25 s (30 k-points) on 4 vCPUs, summing to 70 s.", "r²SCAN single point with band energies, 2 runs (66 atoms, bands at 17 k-points, spin-polarised, cell with vacuum): 4.1 min (6 k-points) and 6.4 min (12 k-points) on 16 vCPUs (Intel Xeon).", "r²SCAN single point with band energies (22 atoms, 3×3×3 k-mesh, bands at 1 k-point, spin-polarised): 13 s on 4 vCPUs (AMD EPYC).", "HSE06 single point with band energies (22 atoms, 3×3×3 k-mesh, bands at 1 k-point, spin-polarised): 73 s on 16 vCPUs (AMD EPYC).", "HSE06 single point, 3 runs (44 atoms, spin-polarised, cell with vacuum): from 3.9 min to 5.0 min (both of those: 4 k-points) on 16 vCPUs, summing to 13 min.", "HSE06 single point (88 atoms, 6 k-points, spin-polarised, cell with vacuum): 9.2 min on 32 vCPUs (AMD EPYC).", "Together these used 65 vCPU-hours.", "These runs were for 6 cuts of its faces together."]}}